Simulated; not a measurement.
{"material": "amorphous Si₆₂B₂₇Ca₁₁ oxynitride with 19% N", "nominal_atomic_percent": {"B": 10.37, "Ca": 4.23, "N": 11.7, "O": 49.88, "Si": 23.82}, "how_its_cells_were_made": "The learned potential PET-MAD-S 1.6 cooled 6 melts of about 99 atoms (starting temperature 4000 to 4300 K) at 110 to 120 K/ps, with its pressure corrected to DFT's, to 45% of their starting temperature, and then to 300 K in a few ps. VASP, in r²SCAN+rVV10 without spin, then relaxed each glass's atoms and volume at 0 K. Springs kept the hot anions from pairing. So fast a quench leaves more disorder than a real glass has, and the composition may really crystallise or unmix.", "caution": "Some of these results are doubtful; see the notes after them.", "cell": "Number 6 of 6. One cell's values scatter about the glass's.", "atoms_in_the_cell": {"B": 10, "Ca": 4, "N": 12, "O": 49, "Si": 24}, "structure": {"method": "A learned potential's quench, last relaxed in r²SCAN+rVV10 by our DFT code.", "cubic_cell_side_angstrom": 11.238, "positions_angstrom": {"B": [[7.98, 0.49, 1.88], [9.88, 10.88, 9.18], [4.92, 5.3, 6.56], [9.57, 10.51, 3.2], [3.96, 8.83, 4.04], [10.69, 8.39, 2.57], [2.21, 3.07, 5.39], [8.07, 4.69, 4.67], [8.52, 8.09, 1.39], [9.07, 5.44, 9.64]], "Ca": [[3.4, 1.39, 2.82], [4.31, 9.02, 10.47], [6.32, 10.1, 3.78], [1.8, 6.31, 11.04]], "N": [[3.49, 6.38, 9.21], [10.79, 9.95, 3.0], [7.85, 5.54, 8.99], [8.44, 11.14, 3.19], [4.5, 9.11, 5.24], [5.64, 6.35, 7.26], [2.6, 1.72, 0.44], [3.14, 7.86, 1.06], [8.63, 11.23, 0.53], [8.1, 2.05, 1.77], [10.15, 5.17, 10.29], [1.85, 10.48, 1.51]], "O": [[4.37, 0.11, 6.83], [10.99, 0.98, 1.42], [0.97, 3.97, 0.06], [7.62, 3.62, 10.73], [4.04, 3.87, 3.06], [10.6, 0.61, 5.52], [5.75, 2.27, 6.15], [3.35, 4.4, 0.61], [10.04, 0.38, 8.06], [8.8, 10.02, 9.38], [2.69, 10.44, 10.1], [2.83, 3.65, 9.5], [7.7, 8.47, 4.88], [8.25, 6.03, 4.79], [8.09, 7.76, 7.45], [0.91, 2.68, 5.52], [1.1, 0.96, 3.55], [6.03, 7.65, 9.25], [7.22, 3.02, 8.17], [4.1, 4.48, 7.3], [6.36, 10.3, 10.56], [4.91, 8.31, 3.04], [6.54, 0.05, 1.82], [7.82, 7.56, 2.47], [5.85, 3.51, 1.4], [7.77, 3.96, 5.8], [2.4, 4.38, 5.03], [10.74, 11.13, 10.21], [10.01, 3.98, 1.55], [5.38, 4.36, 9.58], [8.99, 10.03, 6.37], [6.1, 1.6, 11.03], [10.1, 7.68, 3.72], [5.13, 5.99, 1.64], [4.91, 5.23, 5.19], [4.29, 10.98, 0.78], [10.16, 2.48, 3.73], [6.44, 9.77, 6.87], [4.92, 0.65, 4.24], [2.7, 9.06, 3.54], [8.23, 1.38, 6.38], [10.1, 2.36, 10.71], [7.81, 8.5, 0.28], [9.84, 8.3, 1.4], [8.2, 4.12, 3.45], [3.22, 2.15, 5.42], [4.18, 8.8, 7.93], [3.28, 6.3, 3.38], [0.75, 7.94, 2.14]], "Si": [[8.0, 9.97, 10.81], [4.59, 1.25, 5.68], [7.0, 2.68, 0.65], [7.25, 2.64, 6.59], [2.43, 3.22, 11.05], [2.69, 0.07, 0.17], [10.06, 0.85, 0.11], [10.56, 3.84, 0.02], [6.94, 4.08, 9.34], [8.54, 7.38, 3.94], [0.56, 11.17, 2.34], [3.91, 4.74, 8.93], [0.04, 1.71, 4.58], [3.65, 4.98, 4.22], [9.43, 0.32, 6.58], [4.63, 7.27, 8.34], [5.8, 0.15, 0.4], [9.14, 3.1, 2.62], [4.78, 9.75, 6.69], [7.01, 6.82, 8.2], [2.1, 8.83, 2.02], [4.62, 4.45, 1.62], [4.14, 7.14, 2.22], [7.78, 8.99, 6.44]]}}, "density": {"method": "The volume that VASP's r²SCAN+rVV10 gave after the learned potential's quench.", "known_error": "It was 4% from the measured density (root mean square) in 45 oxide glasses and dense films.", "g_per_cm3": 2.22}, "thermal_conductivity": {"method": "Calculated by the harmonic theory of Allen and Feldman, in r²SCAN+rVV10 without spin, by our plane-wave PAW DFT code. That relaxed the cell's atoms again at its volume, to 0.003 eV/Å, and found its force constants by perturbation theory, at 500 eV and Γ. They were interpolated to 4×4×4 wavevectors, with the long-ranged forces of the Born charges. A mode's diffusivity sums its couplings to the others by the heat flux, and we gave that sum's delta function a Gaussian's standard deviation of 1.6 meV, which is four spacings of the lower half of the modes. The modes have Bose–Einstein statistics, and the structure is frozen at every temperature. Anharmonicity, the long free paths of sound waves, any electrons' heat and a film's interfaces are left out.", "known_error": "It usually reads low, and it failed its check on films. For about 55 bulk oxide glasses at room temperature, it gave a median 0.8 of the measured value, and 0.65 to 1.1 for eight in ten. About a quarter of those were measured as diffusivities, which we multiplied by our own heat capacities. For 19 oxide and nitride films the median was 0.8 too, but that range was 0.5 to 1.6, and it predicted the changes between one laboratory's films no better than assuming none. In–Zn and In–Ga–Zn oxides read 0.45 to 0.75, and no oxide of Hf or Zr could be checked. Other temperatures are nearly unchecked, and the cold values can be much lower still, as Si₃N₄'s was at 100 K.", "at_300_k_w_per_m_k": 0.792, "along_x_y_and_z_at_300_k_w_per_m_k": [0.831, 0.827, 0.717], "by_temperature_w_per_m_k": {"100 K": 0.395, "150 K": 0.548, "200 K": 0.655, "250 K": 0.733, "300 K": 0.792, "400 K": 0.872, "500 K": 0.922, "600 K": 0.955}}, "dielectric_response": {"method": "Perturbation theory in r²SCAN+rVV10 by our DFT code, on a shifted 2×2×2 mesh, with the ions' part from the harmonic modes at Γ. One soft mode can dominate that part in a cell.", "known_error": "These weren't themselves checked against measurements. In 356 oxide cells both constants were a median 2% above those of a method in VASP, whose static constant erred by about 25% against measured oxides. That one was 1.6 to 1.8 times too high for five of nine films with much La or Zr, and only 0.4 to 0.6 of the four highest measured constants, those of Nb₂O₅, SrTa₂O₆, LaLuO₃ and a bismuth borate.", "electronic_dielectric_constant": 2.4, "static_dielectric_constant": 4.95, "mean_born_charges_e": {"B": 2.07, "Ca": 2.3, "N": -1.96, "O": -1.67, "Si": 3.14}}, "notes_on_the_results": {"caution": ["In this cell, as last relaxed in r²SCAN+rVV10 by our DFT code, boron has only two neighbours within 2 Å at 2 of 10 sites. The learned potential's fast quench often leaves such atoms, which a real glass needn't have. In r²SCAN+rVV10, cells with them typically have a harmonic mode at 1,800 to 2,100 cm⁻¹, which cells without them lack."]}, "run_times": ["r²SCAN+rVV10 relaxation, perturbation theory with a field and Allen–Feldman sums in our DFT code (99 atoms): 498 s on 16 vCPUs (AMD EPYC)."]}